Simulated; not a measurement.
{"formula": "RhSbTe4", "space_group": "P2/m", "property": "optical response and colour of a metal", "method": {"name": "r²SCAN+rVV10", "program": "dft", "known_error": "In our tests on 21 metals, its reflectance near 633 nm missed the measured one by 4 percentage points in the median, but by 19 to 28 in copper, TiN and AuAl₂, and in an earlier test by 38 in VN."}, "notes": ["The spectrum is that of independent particles, without local fields or spin–orbit coupling. The free electrons' damping isn't calculated, but taken as 0.1 eV. The transitions between bands are smeared by 0.1 eV, and their lifetimes, which would smooth peaks and dips, are left out.", "A reflectance is a flat surface's at normal incidence, and the colour is that of its mirror reflection in daylight. They and ε are means over polarisations. The film is free-standing and has that mean ε, and the sunlight is AM1.5G. The sphere is far smaller than the wavelength, and a value for a range is a mean over photon energy.", "Local fields would change ε most for light polarised perpendicular to its layers.", "The lowest plasmon is taken as the first energy at which ε₁ rises through zero with an ε₂ under 2, or under 5 if that zero is sharp. The strongest peak of energy loss can lie far higher. Over 8 eV ε₁ often grazes zero, so the plasmon can be many eV wide, and another zero could have counted. Its energy hasn't been tested against measurement."], "values": {"unscreened_plasma_energy_of_free_electrons_eV": 4.13, "least_unscreened_plasma_energy_over_polarisations_eV": 3.78, "polarisation_of_plasmon_and_onset": "in the direction in which the crystal conducts best", "lowest_plasmon_eV": 17.78, "interband_onset_eV": null, "reflectance_percent": {"450 nm": 65, "550 nm": 64, "633 nm": 62, "650 nm": 62}, "permittivity_at_633_nm": {"ε1": -1.7, "ε2": 33}, "interband_ε2": {"0.5 eV": 50, "0.75 eV": 23, "1 eV": 26, "1.25 eV": 39, "1.5 eV": 33, "2 eV": 32, "3 eV": 12, "5 eV": 4.9}, "plasmonic_quality_−ε1/ε2_at_633_nm": 0.05, "colour_CIELAB": {"L*": 84, "a*": -1, "b*": -1, "C*": 1}, "sunlight_absorbed_by_an_opaque_piece_percent": 38, "daylight_through_a_10_nm_film_percent": 14, "width_of_hyperbolic_range_eV": 0.0, "absorption_of_a_small_sphere_in_water_um2_per_um3": {"400 to 700 nm": 12, "700 to 1350 nm": 3.7}, "mean_interband_ε2_from_800_to_2500_nm": 32}, "structure": {"cell": {"a": 5.509, "b": 4.078, "c": 7.287, "beta": 91.95}, "sites": [["Rh", "1a", 0, 0, 0], ["Sb", "1f", 0, 0.5, 0.5], ["Te", "2m", 0.2879, 0, 0.3031], ["Te", "2n", 0.2596, 0.5, 0.8666]], "relaxed_in": "r²SCAN+rVV10", "starting_structure": "a calculated one from the Alexandria database"}, "ground_state": {"method": "r²SCAN+rVV10", "program": "dft", "energy_above_hull_meV_per_atom": 48, "magnetic_order": "none"}, "notes_on_the_results": {"notes": ["The free electrons' plasma energy is 4.13 eV (4.4 at 28° from a, 4.1 along b and 3.8 at 26° from c). The plasmon is given for light polarised in the direction in which the crystal conducts best. That polarisation's ε₁ first rises through zero at 0.86 eV, but with an ε₂ of 21 that is too damped to count as a plasmon. The lowest zero that is sharp, or has little loss, is the plasmon at 17.78 eV.", "Up to 8 eV, the mean ε₂ of the transitions between bands has a local peak of 39 at 1.2 eV. For light polarised in the direction in which the crystal conducts best, the ε₂ of the transitions between bands is already over 1 at 0.3 eV, the lowest energy that is looked at, so no onset is given. A clear window, in which it stays under 1 just above the plasmon, is looked for only where the plasmon lies under 5 eV.", "At 633 nm, by axis, ε is −5.9 + 31i along b, −0.95 + 30i at 33° from c and 1.8 + 38i at 31° from a. Depending on the polarisation, the reflectance runs from 59 to 64%, a contrast of 5 points.", "The absorption of a small sphere of it in water has no strong, clear peak between 0.5 and 5 eV, but rises to 106 μm² per μm³ by 5 eV. The sphere's plasmon needs ε₁ near −3.5 and a small ε₂.", "From 6.29 eV to 8 eV, the highest that is looked at, ε₁ is negative for one polarisation and positive for another, and that is the widest of several such stretches. But to count as hyperbolic it has to be larger in size than ε₂ in both, and no such range is 0.05 eV wide. Within that stretch it comes nearest at 6.72 eV, where ε is −1.5 + 4.9i at 6° from c and 0.76 + 4.5i along b."]}, "run_times": {"this_property": ["r²SCAN+rVV10 single point with independent-particle optics (6 atoms, 378 k-points, 189-point k-mesh for the optics, 100 bands, k·p interpolation between the k-points): 91 s on 4 vCPUs (AMD EPYC)."]}}